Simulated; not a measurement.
{"material": "amorphous In₇₆Zn₂₄ oxide", "family": "amorphous oxide semiconductors", "design": {"base": "In", "second": "Zn", "second_percent": 24, "third": null, "third_percent": 0, "fourth": null, "fourth_percent": 0}, "nominal_atomic_percent": {"In": 31.93, "O": 57.98, "Zn": 10.08}, "method": "The learned potential PET-MAD-S 1.6 cooled 6 melts of about 100 atoms (starting temperature 3200 to 3700 K) at 70 to 80 K/ps, with its pressure corrected to DFT's, to 45% of their starting temperature, and then to 300 K in a few ps. r²SCAN+rVV10 then relaxed each glass's atoms and volume at 0 K. Springs kept the hot anions from pairing. So fast a quench leaves more disorder than a real glass has, and the composition may really crystallise or unmix. VASP then calculated the cells in r²SCAN+rVV10 at one k-point, without spin. A cell counts as relaxed if no force is over 0.15 eV/Å. A learned potential proposes how the ions follow a strain or a field, and directions in which it slides are pinned. That can leave one cell's modulus a fifth too high. The moduli are Voigt's averages, an upper bound. Neighbours are counted within 1.32 times the cation's usual distance to its three nearest anions, and their means are over the cations. The mean bond length averages each kind of bond's median. The formation energy is from the elements' crystals and molecules, whose runs had their own cutoff and k-meshes, with no correction. The electrons' responses are plain r²SCAN's. ε∞ is from our DFT code, by perturbation theory on a 3×3×3 mesh, with the cells as VASP had relaxed them. The ions' part of κ is VASP's, with Born charges from a finite field at one k-point. The spectrum is VASP's, of independent electrons on a 3×3×3 mesh, with the empty bands raised by HSE06's shift. Tauc's line is fitted where α is 30,000 to 200,000 per cm, and no gap is given where it ends well below the cells' lowest transitions. The index is at 633 nm, from our DFT code's ε∞, with that spectrum's dispersion.", "check_against_measurements": {"summary": "Against measurements on dense films and bulk glasses of oxides and oxynitrides, this method's mean error, and its root-mean-square error in a change, were: density 1% low and 5% (45 cases); Young's modulus 18% low and 21% (29 cases); index 1% high and 3% (34 cases); dielectric constant κ 3% low and 37% (76 cases); Tauc gap 13% low and 23% (31 cases, and 1 with no value). Over amorphous materials of all sorts, they were 1% high and 2% for 50 bond lengths, and 1% high and 13% for 53 coordination numbers. No formation energy or thermal conductivity was compared. Those cases had ε∞ from VASP's finite field at one k-point, so the index and κ with our DFT code's ε∞ haven't been compared with measurements.", "properties": {"density": {"bar": "met", "least_change_taken_as_resolved": "12%"}, "Young's modulus": {"bar": "missed, with an error in a change of 21% (23% among films), against a bar of 11% and 64% for predicting no change", "least_change_taken_as_resolved": "26%"}, "refractive index": {"bar": "missed, with an error in a change of 4.1% among films, against a bar of 3.5% and 19% for predicting no change", "least_change_taken_as_resolved": "7%"}, "dielectric constant κ": {"bar": "missed, with an error in a change of 37% (45% among films), against a bar of 15% and 90% for predicting no change", "least_change_taken_as_resolved": "57%"}, "mean bond length": {"bar": "missed, with an error in a change of 2.7% among films, against a bar of 2% and 22% for predicting no change", "least_change_taken_as_resolved": "4%"}, "mean coordination number": {"bar": "missed, with an error in a change of 13% (15% among films), against a bar of 10% and 69% for predicting no change", "least_change_taken_as_resolved": "17%"}}}, "density_g_per_cm3": {"mean": 6.646, "standard_error": 0.039, "cells": 6}, "youngs_modulus_gpa": {"mean": 109.149, "standard_error": 4.45, "cells": 6}, "refractive_index": {"mean": 2.228, "standard_error": 0.008, "cells": 4}, "static_dielectric_constant": {"mean": 15.88, "standard_error": 0.423, "cells": 4}, "mean_coordination": {"mean": 5.254, "standard_error": 0.048, "cells": 6}, "mean_bond_length_angstrom": {"mean": 2.128, "standard_error": 0.004, "cells": 6}, "formation_energy_ev_per_atom": {"mean": -1.731, "standard_error": 0.006, "cells": 6}, "reuss_lower_bound_on_youngs_modulus_gpa": 100.873, "neighbours": {"In": {"O": {"number": 5.542, "median_distance_angstrom": 2.158}}, "O": {"In": {"number": 3.057, "median_distance_angstrom": 2.158}, "Zn": {"number": 0.747, "median_distance_angstrom": 2.008}}, "Zn": {"O": {"number": 4.333, "median_distance_angstrom": 2.008}}}, "notes_on_the_results": {"remarks": ["HSE06's highest filled and lowest empty levels at Γ, which may be a defect's, lie 1.85, 2.13, 1.92, 1.86 eV apart in the cells. It puts the six levels on each side of the gap 1.12 eV further apart, on average, than r²SCAN does.", "No Tauc gap is given, since the fitted line ends below the cells' lowest transitions.", "The cells' own indices are 2.210, 2.228, 2.224, 2.250, and those cells' mean density is 6.678 g/cm³.", "These cells' mean spectrum absorbs at the index's wavelength (α is about 4,000 cm⁻¹), so that figure is the real part."]}, "run_times": ["melt and quench on the learned potential PET-MAD-S 1.6, 2 runs (100 atoms): 2,387 to 3,809 s each on 16 vCPUs (Intel Xeon).", "r²SCAN response to a field in our DFT code, 4 runs (100 atoms): 30 to 35 s each on one H100."]}